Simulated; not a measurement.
{"title": "AsCl₃(g) → AsCl₂* + Cl*, at an adatom and the nearest rest atom (bare Ge and bare Ge) on Ge(111)-2×2 with adatoms", "sort": "dissociative adsorption", "process": "epitaxy on Ge from the vapour, or its doping, pretreatment or contamination", "equation": "AsCl₃(g) → AsCl₂* + Cl*", "surface": "Ge(111)-2×2 with adatoms: one adatom over a second-layer atom (the T4 site) and one rest atom in each 2×2 unit, as a model of the clean face's larger reconstruction. It is clean. The site is an adatom and the nearest rest atom (Ge and Ge), which are bare. In the equation, * marks a group on the surface.", "molecules": ["arsenic trichloride"], "series": [{"series": "dissociative adsorption, as the reaction changes (crystal: Ge; face: (111)-2×2 with adatoms; cover of the other sites: none; at an adatom and the nearest rest atom (bare Ge and bare Ge))", "what_changes": "the reaction", "here": "AsCl₃(g) → AsCl₂* + Cl*"}, {"series": "dissociative adsorption, as the crystal changes (reaction: AsCl₃(g) → AsCl₂* + Cl*; face: (111)-2×2 with adatoms; cover of the other sites: none; site: an adatom and the nearest rest atom)", "what_changes": "the crystal", "here": "Ge, at an adatom and the nearest rest atom (bare Ge and bare Ge)"}], "method": {"slab": "The slab has 8 atomic layers, and was built at the bulk's r²SCAN+rVV10 lattice constants. Its lowest two layers are held, as is the underside's ending of H. The top's reconstruction and cover were chosen, and weren't tested against others. For this record DFT relaxed all but the 36 held atoms of the slab's 111 (Ge₉₉H₁₂), in a periodic cell of 13.86 by 13.86 Å at 60° (1.66 nm²) that is 30 Å high.", "dft": "Plane-wave PAW DFT in our DFT code, with a cutoff of 510 eV (around which the plane waves fade out), a 2×2 mesh of k-points shifted from Γ by 0.5 and 0.5 of a step, Gaussian smearing of 0.02 eV and a dipole correction. Each gas is one molecule in a box, at the same cutoff. Structures were converged on r²SCAN+rVV10's own forces, to 0.03 eV/Å unless a doubt says otherwise, by our optimiser, in which a learned potential only chooses the next point. Each energy is then a single point with a search for lower electronic states, magnetic ones included. The values in HSE06-D3(BJ), rev-vdW-DF2 and RPBE are such single points on r²SCAN+rVV10's structures, and not those methods' own minima or saddles. RPBE has no dispersion term, so can put a state that dispersion binds, as it does a large adsorbed molecule, far too high.", "search": "Paths were searched with the potential PET-MAD (PET-MAD-S 1.6, learned from r²SCAN without spin), with D3(BJ) added. From 4 choices of reacting atoms it relaxed 112 poses with the bonds half made, tried to climb from 18 of them to saddles, and drove the bonds from 26 other starts, and found 12 paths, repeats included. The choices were of these sorts: AsCl₂ goes to the Ge adatom and Cl to the Ge rest atom; AsCl₂ goes to the Ge rest atom and Cl to the Ge adatom. One of the lowest paths was then tried in DFT. A lower path, or another reaction altogether, may exist. Any barrier between the gas and the path's start wasn't searched for in DFT.", "zero_point_terms": "They are harmonic, from the vibrations of 13 atoms at and around the reacting bonds, with all the others held. Each is for r²SCAN+rVV10's own states, and needn't suit a method whose value is between others."}, "known_errors": ["This sort of step missed our check against measurements. Against 3 measured activation energies of hydrides' and HCl's sticking on Si(001) and Ge(001), with zero-point terms added and the lowest of our mechanisms for each, r²SCAN+rVV10 was off by 0.33 eV on average (98% of their mean size), and too low in each. On the same structures the error was 0.26 eV (77%) in HSE06-D3(BJ), 0.21 eV (62%) in rev-vdW-DF2, 0.19 eV (57%) in RPBE. An apparent activation energy of sticking is only a rough measure of the saddle's energy from the gas.", "In 94 random steps of this kind, a second search with two to four times the tries found a path more than 0.1 eV lower, or one with no barrier, in 6, where barriers averaged 1.0 eV. Six slower ones hadn't ended, and neither search can find a mechanism that wasn't among its routes.", "On our structures, mostly of non-metals, VASP's single points repeated 133 of r²SCAN+rVV10's barriers to 0.008 eV on average (1% of their mean size), and 159 reaction energies to 0.012 eV (1%). A finer k-mesh moved such values by under 0.01 eV on average (under 1%), and by 0.17 eV at most.", "Energies are electronic ones, extrapolated to no smearing, with no zero-point, thermal or entropy terms and no spin–orbit coupling. They hold for this slab and coverage, and the slab's size wasn't varied for this case."], "reacting_bonds": {"site_and_mechanism": "AsCl₂ goes to the Ge rest atom and Cl to the Ge adatom", "bonds_to_form": ["As112–Ge3", "Cl113–Ge110"], "bonds_to_break": ["As112–Cl113"]}, "outcome": "No barrier was found along this path. DFT followed it downhill to the reacted state. It starts 0.20 eV below the reactants apart, with the gas's nearest atom 4.3 Å from one of the surface's. The gas can also stay whole, as the adsorbed complex, and the barrier from that is unknown.", "values": [{"quantity": "barrier from the path's start to its end", "definition": "No saddle was found, in r²SCAN+rVV10. The other methods didn't test that.", "eV": {"r²SCAN+rVV10": 0.0}}, {"quantity": "adsorption energy", "definition": "The energy of the adsorbed complex less that of the reactants apart. It's negative where the gas binds, before it reacts. Only places near the reacting sites were searched.", "eV": {"r²SCAN+rVV10": -0.64, "HSE06-D3(BJ)": -0.86, "rev-vdW-DF2": -0.64, "RPBE": 0.12}, "agreement": "The slab's 3 methods with dispersion agree on the sign, and span 0.22 eV, or 34% of r²SCAN+rVV10's value. RPBE, without dispersion, has the opposite sign to r²SCAN+rVV10.", "zero_point_term_to_add_eV": {"r²SCAN+rVV10": 0.0}}, {"quantity": "reaction energy", "definition": "The energy of the path's end less that of the reactants apart. It's negative where the step releases energy. The product is the minimum in which this path ends, and may not be the lowest.", "eV": {"r²SCAN+rVV10": -1.86, "HSE06-D3(BJ)": -2.16, "rev-vdW-DF2": -1.54, "RPBE": -0.85}, "agreement": "The slab's 3 methods with dispersion agree on the sign, and span 0.62 eV, or 33% of r²SCAN+rVV10's value. RPBE, without dispersion, has the same sign as r²SCAN+rVV10.", "zero_point_term_to_add_eV": {"r²SCAN+rVV10": 0.03}}], "states": {"about": "All of these are r²SCAN+rVV10's, unless a key names another method. An atom's number is its place in the cell, and a bonded neighbour is any atom within about 1.3 times the sum of the covalent radii, which at a saddle can be a mere contact. Energies count from the surface before the step, with any arriving gas far away. Bader's charges are left out where their basins were doubtful, and on a slab with covalent bonds between like atoms, where their signs can mislead. Löwdin's are on another scale, and are too positive by the electrons that their orbitals miss, as their mean shows. A slab's gap and edges are those of the whole thin slab at its k-points, surface states and underside included, so they aren't the material's own. Those points omit Γ, so they can overstate even the slab's gap, and serve only to compare states. Where a molecule has no bound empty level, its LUMO is a state of its box. The dipole is the whole cell's, and is positive where its positive end is on top.", "in_order": [{"state": "the surface before the step", "is": "a minimum", "bonded_neighbours_Å": {"Ge3": "Ge14 2.48, Ge17 2.48, Ge15 2.48", "Ge110": "Ge16 2.59, Ge2 2.62, Ge4 2.63, Ge6 2.63"}, "loewdin_charges_e": {"Ge3": -0.09, "Ge110": 0.11, "mean of all atoms": 0.03}, "gap_eV": {"r²SCAN+rVV10": 0.6, "HSE06-D3(BJ)": 0.87}, "band_edges_from_the_vacuum_eV": {"r²SCAN+rVV10": {"highest_filled": -4.81, "lowest_empty": -4.21}, "HSE06-D3(BJ)": {"highest_filled": -4.88, "lowest_empty": -4.01}}, "dipole_e_Å": -0.26}, {"state": "the arriving gas", "is": "a molecule of AsCl₃", "lengths_Å": {"As112–Cl113": 2.18}, "bonded_neighbours_Å": {"As112": "Cl113 2.18, Cl114 2.18, Cl115 2.18", "Cl113": "As112 2.18"}, "loewdin_charges_e": {"As112": 0.83, "Cl113": -0.2, "mean of all atoms": 0.06}, "homo_lumo_gap_eV": {"r²SCAN+rVV10": 5.17, "HSE06-D3(BJ)": 5.93}}, {"state": "the adsorbed complex", "is": "a minimum off the path, the lowest that was found with the gas whole, which may lie at another site", "energy_eV": -0.64, "lengths_Å": {"As112–Cl113": 2.2, "As112–Ge8": 3.37, "As112–Ge20": 3.44}, "bonded_neighbours_Å": {"Ge8": "Ge18 2.48, Ge22 2.48, Ge20 2.48", "Ge20": "Ge32 2.48, Ge8 2.48, Ge9 2.51, Ge6 2.51", "As112": "Cl115 2.20, Cl113 2.20, Cl114 2.22", "Cl113": "As112 2.20"}, "loewdin_charges_e": {"Ge8": -0.12, "Ge20": 0.03, "As112": 0.8, "Cl113": -0.21, "mean of all atoms": 0.03}, "gap_eV": {"r²SCAN+rVV10": 0.59, "HSE06-D3(BJ)": 0.86}, "dipole_e_Å": -0.63}, {"state": "the path's start", "is": "no minimum, but the point from which DFT's free relaxation began, as the potential's search placed it", "energy_eV": -0.2, "lengths_Å": {"As112–Ge3": 4.47, "Cl113–Ge110": 4.44, "As112–Cl113": 2.18}}, {"state": "the path's end", "is": "a minimum", "energy_eV": -1.86, "lengths_Å": {"As112–Ge3": 2.5, "Cl113–Ge110": 2.19, "As112–Cl113": 4.47}, "bonded_neighbours_Å": {"Ge3": "Ge17 2.43, Ge15 2.43, Ge14 2.43, As112 2.50", "Ge110": "Cl113 2.19, Ge6 2.61, Ge2 2.62, Ge4 2.64, Ge16 2.86", "As112": "Cl115 2.20, Cl114 2.20, Ge3 2.50", "Cl113": "Ge110 2.19"}, "loewdin_charges_e": {"Ge3": 0.04, "Ge110": 0.31, "As112": 0.54, "Cl113": -0.24, "mean of all atoms": 0.03}, "gap_eV": {"r²SCAN+rVV10": 0.54, "HSE06-D3(BJ)": 0.82}, "dipole_e_Å": -0.65}]}, "structures": {"about": "Positions in Å of the reacting groups and the atoms that hold them, with the vacuum along +z. The slab is periodic in its plane, so two bonded atoms may be printed a cell apart. The minima and saddles are r²SCAN+rVV10's.", "the path's start": "Ge2 9.29 0.09 18.04; Ge3 5.78 2.00 18.77; Ge4 12.60 2.00 18.03; Ge6 9.29 3.92 18.04; Ge14 6.85 0.15 17.51; Ge15 3.63 2.01 17.52; Ge16 10.39 2.01 16.88; Ge17 6.84 3.86 17.51; Ge110 10.40 2.00 19.48; As112 7.68 1.84 22.81; Cl113 9.59 1.63 23.83; Cl114 6.42 0.75 24.21; Cl115 7.19 3.88 23.41", "the path's end": "Ge2 9.36 0.17 18.11; Ge3 5.78 2.01 18.17; Ge4 12.50 2.00 18.11; Ge6 9.37 3.84 18.12; Ge14 6.96 0.01 17.43; Ge15 3.45 2.01 17.46; Ge16 10.39 2.01 16.82; Ge17 6.96 4.01 17.46; Ge110 10.37 2.01 19.68; As112 5.96 1.78 20.65; Cl113 10.26 1.99 21.87; Cl114 3.82 1.95 21.12; Cl115 6.61 3.83 21.09"}, "run_times": ["relaxations with the learned potential PET-MAD and D3(BJ) (111 atoms): 57 s on 8 vCPUs (AMD EPYC).", "search for the step's paths with the learned potential PET-MAD and D3(BJ) (115 atoms): 3,473 s on 16 vCPUs (Intel Xeon).", "r²SCAN+rVV10 relaxation in our DFT code, with the learned potential PET-MAD choosing the steps, 4 runs (111 to 115 atoms): 97 to 750 s each on 16 vCPUs (AMD EPYC, Intel Xeon).", "r²SCAN+rVV10 single point in our DFT code, with a search for lower electronic states, 6 runs (111 to 115 atoms): 331 to 666 s each on 16 vCPUs (AMD EPYC, Intel Xeon).", "r²SCAN+rVV10 relaxation of a molecule in our DFT code, with the learned potential PET-MAD choosing the steps (4 atoms): 27 s on 8 vCPUs (AMD EPYC).", "r²SCAN+rVV10 single point of a molecule in our DFT code, with a search for lower electronic states (4 atoms): 27 s on 8 vCPUs (AMD EPYC).", "r²SCAN+rVV10 search for saddles and their ends in our DFT code, with the learned potential PET-MAD choosing the steps (115 atoms): 686 s on 16 vCPUs (AMD EPYC).", "rev-vdW-DF2 single point of a molecule in our DFT code, with a search for lower electronic states (4 atoms): 19 s on 8 vCPUs (AMD EPYC).", "RPBE single point of a molecule in our DFT code, with a search for lower electronic states (4 atoms): 6 s on 8 vCPUs (AMD EPYC).", "HSE06-D3(BJ) single point of a molecule in our DFT code, with a search for lower electronic states (4 atoms): 12 s on 8 vCPUs (AMD EPYC).", "rev-vdW-DF2 single point in our DFT code, with a search for lower electronic states (111 atoms): 1,041 s on 16 vCPUs (Intel Xeon).", "RPBE single point in our DFT code, with a search for lower electronic states (111 atoms): 260 s on 16 vCPUs (AMD EPYC).", "HSE06-D3(BJ) single point in our DFT code, with a search for lower electronic states (111 atoms): 1,882 s on 32 vCPUs (Intel Xeon).", "rev-vdW-DF2 single points on 2 structures in our DFT code, with a search for lower electronic states (115 atoms): 602 s on 16 vCPUs (AMD EPYC).", "RPBE single points on 2 structures in our DFT code, with a search for lower electronic states (115 atoms): 642 s on 16 vCPUs (AMD EPYC).", "HSE06-D3(BJ) single points on 2 structures in our DFT code, with a search for lower electronic states (115 atoms): 85 s on one H100.", "r²SCAN+rVV10 force constants by finite differences in our DFT code, 3 runs (111 to 115 atoms): 1,346 to 2,522 s each on 16 vCPUs (AMD EPYC).", "r²SCAN+rVV10 force constants by finite differences in our DFT code (4 atoms): 64 s on 8 vCPUs (AMD EPYC)."]}